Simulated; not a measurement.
{"material": "amorphous La₀.₈Si₀.₂O₀.₉₇N₀.₄₂ on monolayer MoS₂", "family": "amorphous insulators on monolayer channels", "design": {"channel": "MoS2", "host": "La", "guest": "Si", "share": 0.2, "nitrogen": 0.3}, "what": "one cell of amorphous La₀.₈Si₀.₂O₀.₉₇N₀.₄₂", "formula": "La33N17O40Si8", "method": "Quenched from the melt with the learned potential PET-MAD, which also gave the vibrations, and relaxed with its cell in r²SCAN (our DFT code). The gap with vibrations is from one snapshot, so its difference from the gap at rest is noisy. A gap is at Γ. It passes over one filled level for every 20 anions, and up to as many empty ones that are spread over fewer than ten atoms. The optical permittivity is from r²SCAN in VASP.", "check_against_measurements": {"summary": "This method failed its check, against 20 barriers for holes by photoemission on MoS₂ and WS₂ of one or more layers. A change of insulator was 1.31 eV off (root mean square), where 0.5 was allowed and predicting no change gives 1.28. The values were 1.0 eV off, and the worst, one each of TiO₂ and ZnO, 2.5 eV. Three changes of channel on silica were 0.95 eV off, against 0.57. Six conduction edges by internal photoemission were from 0.4 eV too low to 1.4 eV too high. These figures are from before hydrogen was tethered to the anions in the melt. The channel's gap, which the barrier for electrons subtracts, is unchecked, as are the density, the permittivity and the bonds.", "properties": {}}, "caveats": ["By our own rule, a cell is partly crystallised if its cations' strongest Bragg peak is over half a perfect crystal's. Glassy ones have 0.15 to 0.4 of it, and some lie between.", "The hybrid's gaps of these glasses can miss those of real films by about 2 eV either way. Silica's is 9.9 eV against a measured 8.9 (Afanas'ev and Stesmans, 2000)."], "quench_ps": 14.1, "partly_crystallised": false, "density_g_cm3": 5.716, "optical_permittivity_zz": 4.644, "gap_ev": {"r2scan": 2.671, "hse06": 3.449, "dielectric_dependent_pbe0": 3.925, "dielectric_dependent_pbe0_with_vibrations": 3.586}, "cations": {"La": {"anions_around": 6.303, "median_bond_angstrom": 2.502}, "Si": {"anions_around": 4.0, "median_bond_angstrom": 1.688}}, "largest_force_left_ev_angstrom": 0.052, "structure_from_learned_potential": {"lattice_angstrom": [[11.838, 0.0, 0.0], [0.0, 11.838, 0.0], [0.0, 0.0, 11.838]], "sites_fractional": [["O", 0.5684, 0.9661, 0.3688], ["N", 0.9619, 0.491, 0.7289], ["O", 0.406, 0.6305, 0.079], ["N", 0.8995, 0.236, 0.8667], ["La", 0.1006, 0.3665, 0.1947], ["Si", 0.7556, 0.2698, 0.8725], ["O", 0.9016, 0.7727, 0.2826], ["La", 0.1367, 0.5841, 0.6739], ["La", 0.1967, 0.6597, 0.0057], ["O", 0.8572, 0.5389, 0.4747], ["O", 0.0495, 0.001, 0.0794], ["La", 0.9162, 0.7578, 0.4943], ["O", 0.3286, 0.8046, 0.423], ["O", 0.2497, 0.3816, 0.3895], ["O", 0.2939, 0.7488, 0.6469], ["La", 0.7887, 0.5679, 0.7164], ["Si", 0.1855, 0.3556, 0.5113], ["O", 0.0981, 0.5041, 0.0527], ["La", 0.7867, 0.3104, 0.2109], ["La", 0.3006, 0.0288, 0.3962], ["N", 0.1766, 0.1885, 0.089], ["O", 0.908, 0.3426, 0.3911], ["La", 0.832, 0.0002, 0.6734], ["N", 0.0268, 0.5319, 0.3076], ["La", 0.2865, 0.9905, 0.0309], ["La", 0.4517, 0.3517, 0.3989], ["La", 0.5817, 0.0897, 0.5143], ["N", 0.3588, 0.9573, 0.212], ["La", 0.8317, 0.0833, 0.0379], ["O", 0.2425, 0.0582, 0.8298], ["O", 0.6518, 0.3638, 0.3569], ["Si", 0.0788, 0.1108, 0.1652], ["Si", 0.2679, 0.3847, 0.7734], ["La", 0.9161, 0.7817, 0.8882], ["La", 0.9149, 0.6052, 0.1546], ["La", 0.0718, 0.8479, 0.2251], ["Si", 0.238, 0.7997, 0.5292], ["N", 0.6987, 0.3792, 0.7953], ["La", 0.4564, 0.7157, 0.8947], ["N", 0.3873, 0.3049, 0.8096], ["O", 0.731, 0.5262, 0.1841], ["La", 0.2066, 0.5902, 0.3619], ["La", 0.5325, 0.0586, 0.8263], ["La", 0.6641, 0.5751, 0.3631], ["La", 0.9913, 0.3072, 0.669], ["N", 0.297, 0.8239, 0.9237], ["O", 0.4612, 0.5475, 0.2815], ["O", 0.7324, 0.2991, 0.0108], ["O", 0.2195, 0.7203, 0.2106], ["O", 0.6956, 0.7528, 0.4354], ["O", 0.2791, 0.5148, 0.8258], ["N", 0.8757, 0.9598, 0.4684], ["N", 0.2768, 0.3956, 0.6223], ["O", 0.9872, 0.9621, 0.8166], ["N", 0.1412, 0.2171, 0.5269], ["La", 0.6691, 0.5036, 0.9966], ["La", 0.2829, 0.1681, 0.6695], ["O", 0.1228, 0.0462, 0.2853], ["O", 0.4983, 0.4246, 0.0844], ["La", 0.1842, 0.8762, 0.7655], ["O", 0.6004, 0.8663, 0.1572], ["N", 0.6307, 0.9726, 0.6713], ["N", 0.1235, 0.7169, 0.4985], ["O", 0.6987, 0.1386, 0.8661], ["Si", 0.968, 0.4683, 0.4222], ["Si", 0.6455, 0.8398, 0.0297], ["O", 0.7233, 0.0963, 0.1916], ["O", 0.0894, 0.7116, 0.8278], ["O", 0.2021, 0.9323, 0.5554], ["O", 0.8413, 0.5879, 0.9334], ["O", 0.8441, 0.1867, 0.5809], ["O", 0.6316, 0.5209, 0.5538], ["O", 0.0231, 0.7508, 0.0619], ["N", 0.8132, 0.7725, 0.6791], ["O", 0.5715, 0.6279, 0.7624], ["O", 0.2973, 0.4464, 0.1628], ["La", 0.9738, 0.1317, 0.4171], ["La", 0.0737, 0.139, 0.9003], ["O", 0.4403, 0.1212, 0.0118], ["N", 0.0743, 0.4483, 0.5185], ["Si", 0.4166, 0.5129, 0.1526], ["N", 0.9579, 0.1776, 0.2007], ["La", 0.9767, 0.4307, 0.9219], ["O", 0.633, 0.7058, 0.0058], ["La", 0.5245, 0.0736, 0.1942], ["La", 0.5135, 0.4343, 0.7056], ["La", 0.3474, 0.2943, 0.0053], ["La", 0.7395, 0.3493, 0.5303], ["N", 0.1481, 0.3109, 0.8139], ["O", 0.7735, 0.8897, 0.0135], ["O", 0.5496, 0.2895, 0.5623], ["O", 0.5571, 0.8971, 0.9378], ["La", 0.6208, 0.7801, 0.6189], ["O", 0.441, 0.1741, 0.3443], ["O", 0.9201, 0.4062, 0.1199], ["La", 0.7482, 0.9078, 0.3128], ["La", 0.4215, 0.7837, 0.2457], ["O", 0.4073, 0.0662, 0.5721]]}, "structure_after_r2scan": {"lattice_angstrom": [[11.652, 0.054, -0.088], [0.054, 12.177, -0.021], [-0.088, -0.021, 11.645]], "sites_fractional": [["O", 0.5696, 0.9594, 0.3962], ["N", 0.9049, 0.4706, 0.7198], ["O", 0.4337, 0.6166, 0.0779], ["N", 0.8813, 0.2162, 0.8762], ["La", 0.0908, 0.3704, 0.1942], ["Si", 0.7372, 0.2528, 0.8901], ["O", 0.9274, 0.7838, 0.2866], ["La", 0.1138, 0.5584, 0.6892], ["La", 0.2033, 0.6356, 0.0068], ["O", 0.8561, 0.5485, 0.4506], ["O", 0.0726, 0.0044, 0.0808], ["La", 0.9364, 0.755, 0.5002], ["O", 0.3624, 0.806, 0.4307], ["O", 0.2423, 0.3718, 0.3881], ["O", 0.3677, 0.7826, 0.6562], ["La", 0.7577, 0.5996, 0.7194], ["Si", 0.1757, 0.3497, 0.5124], ["O", 0.0735, 0.5018, 0.0431], ["La", 0.7751, 0.305, 0.1991], ["La", 0.3283, 0.0249, 0.3819], ["N", 0.1915, 0.1922, 0.0891], ["O", 0.9121, 0.3496, 0.3782], ["La", 0.8364, 0.9789, 0.6726], ["N", 0.0424, 0.5352, 0.3078], ["La", 0.308, 0.9829, 0.0116], ["La", 0.4514, 0.3418, 0.3675], ["La", 0.6088, 0.118, 0.5118], ["N", 0.3678, 0.9463, 0.2008], ["La", 0.8531, 0.0682, 0.05], ["O", 0.2307, 0.0392, 0.8204], ["O", 0.6605, 0.3806, 0.3418], ["Si", 0.0988, 0.1145, 0.1666], ["Si", 0.2546, 0.3629, 0.7719], ["La", 0.9147, 0.7772, 0.8957], ["La", 0.9157, 0.6162, 0.1647], ["La", 0.0994, 0.8491, 0.2167], ["Si", 0.2764, 0.8028, 0.5436], ["N", 0.6467, 0.2629, 0.774], ["La", 0.4575, 0.7377, 0.8441], ["N", 0.3709, 0.2785, 0.8106], ["O", 0.7147, 0.6016, 0.1902], ["La", 0.2216, 0.5843, 0.3772], ["La", 0.5371, 0.1076, 0.8264], ["La", 0.6552, 0.5835, 0.3715], ["La", 0.9658, 0.2948, 0.6707], ["N", 0.2955, 0.805, 0.9219], ["O", 0.4397, 0.5521, 0.2989], ["O", 0.7335, 0.363, 0.9764], ["O", 0.2372, 0.7113, 0.2193], ["O", 0.692, 0.7567, 0.4361], ["O", 0.2611, 0.4873, 0.8337], ["N", 0.8872, 0.9488, 0.4758], ["N", 0.2707, 0.3828, 0.6238], ["O", 0.9901, 0.9556, 0.8288], ["N", 0.1188, 0.2191, 0.5264], ["La", 0.6411, 0.5427, 0.011], ["La", 0.2669, 0.1467, 0.6556], ["O", 0.137, 0.0526, 0.2899], ["O", 0.4993, 0.4108, 0.1296], ["La", 0.1683, 0.8612, 0.7655], ["O", 0.6115, 0.8619, 0.154], ["N", 0.6288, 0.9872, 0.6629], ["N", 0.167, 0.7096, 0.5407], ["O", 0.6841, 0.1529, 0.9768], ["Si", 0.9689, 0.4719, 0.4137], ["Si", 0.6388, 0.857, 0.0158], ["O", 0.7457, 0.0845, 0.2219], ["O", 0.0872, 0.6928, 0.8293], ["O", 0.2287, 0.9303, 0.5615], ["O", 0.829, 0.5967, 0.9398], ["O", 0.8228, 0.1846, 0.5497], ["O", 0.6359, 0.5214, 0.5748], ["O", 0.035, 0.7475, 0.0652], ["N", 0.8514, 0.7744, 0.6847], ["O", 0.5616, 0.5604, 0.8199], ["O", 0.2846, 0.4653, 0.1539], ["La", 0.9679, 0.1307, 0.4081], ["La", 0.0743, 0.1385, 0.9016], ["O", 0.4395, 0.1339, 0.0136], ["N", 0.0668, 0.4472, 0.5217], ["Si", 0.4141, 0.5128, 0.1638], ["N", 0.9729, 0.1831, 0.1908], ["La", 0.9335, 0.4274, 0.9267], ["O", 0.6282, 0.7366, 0.9599], ["La", 0.5466, 0.0624, 0.1685], ["La", 0.5059, 0.4015, 0.7089], ["La", 0.3463, 0.2967, 0.0153], ["La", 0.7451, 0.3669, 0.5235], ["N", 0.1255, 0.3024, 0.8041], ["O", 0.771, 0.8989, 0.0018], ["O", 0.5478, 0.3063, 0.5325], ["O", 0.5384, 0.9319, 0.9525], ["La", 0.5564, 0.8448, 0.5543], ["O", 0.4644, 0.1671, 0.3126], ["O", 0.8969, 0.4194, 0.1387], ["La", 0.7592, 0.8981, 0.3178], ["La", 0.4324, 0.7757, 0.2309], ["O", 0.4167, 0.096, 0.553]]}, "run_times": ["r²SCAN and HSE06 on the channel in our DFT code, 2 runs (3 to 12 atoms): 8 to 30 s each on 16 vCPUs (AMD EPYC, Intel Xeon).", "melt, quench and vibrations of the glass with PET-MAD, 6 runs (98 atoms): 1,778 to 2,466 s each on 4 vCPUs (AMD EPYC).", "r²SCAN relaxation of the glass in our DFT code, 6 runs (98 atoms): 191 to 949 s each on 16 vCPUs (AMD EPYC, Intel Xeon).", "levels of the glass in our DFT code, once with HSE06 and twice with dielectric-dependent PBE0, 6 runs (98 atoms): 305 to 619 s each on 16 vCPUs (AMD EPYC, Intel Xeon).", "melt and quench of the film with PET-MAD, 16 runs (119 atoms): 1,715 to 2,528 s each on 4 vCPUs (AMD EPYC).", "relaxation of the sheet on the film with PET-MAD and D3, 16 runs (155 atoms): 353 to 693 s each on 4 vCPUs (AMD EPYC).", "r²SCAN+rVV10 relaxation of the stack in our DFT code, 15 runs (155 atoms): 92 to 484 s each on 16 vCPUs (AMD EPYC, Intel Xeon).", "r²SCAN+rVV10 relaxation of the stack in our DFT code, with no result as it stopped with an error, 2 runs: 396 to 508 s each on 16 vCPUs (AMD EPYC)."]}